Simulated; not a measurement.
{"material": "amorphous SiO₂/largely crystalline HfO₂ with an oxide layer of 75% Sr and 25% Ge", "family": "dipole layers between amorphous silica and largely crystalline hafnia", "design": {"dopant": "Ge", "codopant": "Sr", "share": 75}, "added_cations_1e14_per_cm2": {"Ge": 1.81, "Sr": 5.44}, "method": "Learned potentials made this structure. NEP89 quenched the two films, and PET-MAD relaxed them, and then, with every mass set to 25 u, melted the middle of the stack at 5000 K, held it at 3200 K for 4.5 ps, cooled it to 1400 K in 9 ps and then to 100 K, and relaxed it. r²SCAN at 500 eV (PAW, Γ point, dipole correction) then relaxed it for up to 12 steps, towards 0.12 eV/Å. Atoms tagged 0 stayed where the potentials put them, and those tagged 2 moved as one body. The undoped stacks' and crystalline oxides' values were calculated beforehand in the DFT code, with the same PAW files. A threshold shift is the vacuum step of a blank, which is the same stack with a layer of HfO₂, less this stack's.", "check_against_measurements": "This method missed its check: for six elements, differences between mean shifts were 0.32 V off, where 0.25 was allowed and predicting no change gives 0.44. That supports a large change's direction, and not its size. The other quantities are unchecked. No measured shift was compared for Ge. Measured with Sr alone, in other stacks: the most negative of five caps of unknown dose (Kirsch et al., Applied Physics Letters, 2008), whose shifts were 0.25 to 0.6 V in size (Sivasubramani et al., VLSI Symposium 2007).", "limits": "There is no silicon channel, gate metal or fixed charge, and the layer was put at the interface by hand. The potentials have no explicit long-range electrostatics. PET-MAD's energies favour large dipoles more than r²SCAN's do, so it probably exaggerates differences between layers. The slab's free faces can set its gap. The melt's height is fixed by an assumed volume for each oxide, which the added thickness mostly repeats.", "note": "This is one small glass. Its step scatters from glass to glass by 0.6 to 1.2 V, depending on the layer, so only the mean of many is a prediction. A state's shares are as the DFT code divides it among the atoms, and another division would give other shares.", "zero_of_the_shifts": "The blank only adds HfO₂ to HfO₂, which should shift nothing, yet its vacuum step lies 0.26 ± 0.05 V from that of the stack with no layer, for an unknown cause. So the zero of these shifts is unsure by about that much, and those from the blank were mostly more negative than the measured ones.", "threshold_shift_of_all_cells_V": {"mean": -0.923, "standard_error": 0.083, "cells": 128, "mean_from_the_stack_with_no_layer": -0.659}, "r2SCAN": {"vacuum_step_hafnia_less_silica_eV": 0.128, "slab_gap_eV": 3.696, "highest_filled_state_shares": {"O": 0.94, "Si": 0.0, "Hf": 0.05, "Sr": 0.0, "Ge": 0.0}, "lowest_empty_state_shares": {"O": 0.64, "Si": 0.2, "Hf": 0.02, "Sr": 0.13, "Ge": 0.01}, "threshold_shift_V": -1.716, "largest_force_left_eV_per_angstrom": 0.233, "dopants": {"Ge": {"effective_coordination_number": 3.94, "oxygen_bond_angstrom": 1.761, "share_of_its_oxygens_on_Si": 0.12, "share_of_its_oxygens_on_Hf": 0.5}, "Sr": {"effective_coordination_number": 4.66, "oxygen_bond_angstrom": 2.509, "share_of_its_oxygens_on_Si": 0.27, "share_of_its_oxygens_on_Hf": 0.59}}, "Si_O_Si_bridges": 46, "oxygens_on_one_Si": 4, "O_O_bonds": 0}, "structure_from_the_learned_potentials": {"cell_angstrom": [10.5, 10.5, 29.0], "elements": "O Si O O Si O O O O O O O Si Si O O Si Si O O Si O O O O O O Si Si O Si Si O Si Si Si O Si O O O Si Si O O O O O Si Si O O Si Si O O O O O O Si O O O O Si O O O O Si O O O O Hf O O Hf O O O O O O O Hf O O O O O O Hf O O O O Hf O O O Hf Hf O O Hf Hf O O O O O O O O Hf O Hf O Hf Hf O Hf O Hf O Hf O Hf Hf O Hf O O Hf O Hf Hf O O Hf O Hf O O O O O Sr O Sr O Sr Sr O O Sr Sr O Ge Ge", "tags": "111010100010011100000100100111111011000101011111000100100001010010110010122222112211112221212122112212111122211111121222122221212111212122211211111111111111111111", "positions_angstrom": [[2.143, 6.568, 9.125], [1.74, 8.674, 12.025], [8.891, 2.336, 12.142], [10.174, 3.996, 5.195], [5.163, 1.958, 11.413], [6.128, 1.006, 5.673], [5.298, 1.57, 9.864], [4.032, 7.667, 8.296], [0.287, 7.834, 7.511], [8.171, 8.088, 7.861], [3.757, 1.509, 12.088], [9.475, 1.37, 5.586], [5.433, 10.312, 6.567], [3.071, 5.193, 9.208], [9.742, 8.618, 9.863], [8.59, 10.184, 11.76], [9.619, 8.668, 8.261], [2.504, 10.096, 6.829], [2.319, 4.42, 5.574], [2.261, 8.677, 6.027], [0.765, 8.012, 5.967], [6.836, 7.096, 9.858], [1.303, 0.606, 6.456], [10.314, 9.224, 5.356], [8.252, 7.563, 11.881], [5.412, 8.695, 6.25], [7.575, 3.194, 5.497], [2.142, 5.683, 12.94], [2.181, 1.335, 12.591], [4.426, 5.524, 10.072], [6.638, 7.449, 11.436], [8.038, 1.195, 11.476], [10.246, 4.052, 9.838], [4.936, 7.294, 6.992], [4.887, 5.058, 11.551], [1.015, 3.715, 10.866], [6.409, 2.52, 7.799], [6.594, 1.3, 8.861], [6.242, 6.45, 7.439], [2.348, 4.032, 10.055], [8.523, 5.543, 8.419], [9.254, 8.764, 11.416], [10.264, 0.127, 6.24], [7.888, 1.265, 9.814], [0.971, 4.896, 12.044], [2.119, 10.128, 12.667], [6.174, 5.949, 12.046], [5.723, 8.613, 11.904], [9.132, 2.937, 5.904], [0.816, 5.0, 5.827], [6.099, 10.469, 8.05], [2.426, 8.603, 10.582], [6.217, 2.586, 6.174], [9.75, 4.507, 8.293], [2.171, 7.334, 12.869], [9.269, 3.171, 7.508], [0.504, 5.069, 7.425], [4.152, 6.164, 6.116], [0.719, 6.55, 5.263], [1.26, 2.212, 11.49], [3.755, 4.588, 6.346], [3.622, 5.176, 12.541], [2.544, 9.824, 8.421], [3.454, 4.271, 7.91], [0.134, 8.604, 12.222], [7.463, 6.754, 8.432], [5.438, 3.548, 11.601], [6.471, 1.213, 12.102], [3.888, 0.28, 6.426], [4.923, 3.544, 5.848], [2.705, 8.193, 9.048], [9.679, 10.195, 7.703], [1.454, 4.05, 19.836], [2.73, 2.468, 21.785], [0.005, 2.46, 21.98], [4.134, 7.709, 22.275], [2.763, 0.711, 23.736], [8.014, 0.712, 23.736], [10.454, 4.166, 18.468], [3.796, 9.181, 17.988], [10.498, 5.956, 21.984], [8.008, 4.21, 23.75], [1.158, 2.346, 17.982], [6.665, 4.082, 19.597], [6.431, 7.752, 20.046], [6.37, 6.147, 18.022], [9.381, 4.207, 22.275], [2.758, 4.208, 23.745], [0.324, 0.705, 23.794], [9.025, 5.79, 17.971], [2.722, 5.954, 21.788], [3.858, 5.965, 18.128], [7.972, 5.954, 21.79], [7.771, 5.968, 19.604], [7.981, 2.47, 21.789], [0.005, 9.454, 21.976], [3.808, 2.841, 17.997], [3.62, 7.695, 20.118], [1.472, 2.459, 23.367], [8.011, 7.707, 23.74], [0.995, 7.076, 16.338], [5.57, 7.714, 23.805], [5.097, 7.747, 18.505], [7.916, 9.708, 16.43], [0.418, 4.237, 16.424], [9.157, 4.286, 20.14], [4.134, 4.211, 22.274], [6.723, 2.462, 23.372], [5.251, 9.459, 21.983], [1.402, 0.693, 19.799], [6.677, 0.823, 19.547], [1.025, 9.247, 18.242], [9.084, 7.615, 19.986], [3.967, 4.228, 20.157], [0.901, 6.25, 18.852], [0.32, 7.708, 23.8], [5.135, 4.333, 18.32], [5.574, 0.711, 23.797], [9.386, 7.705, 22.272], [5.567, 4.21, 23.804], [7.522, 9.533, 19.708], [4.14, 0.712, 22.271], [2.759, 7.707, 23.742], [6.718, 5.96, 23.375], [5.256, 2.463, 21.982], [7.828, 2.39, 19.726], [5.248, 5.962, 21.989], [2.71, 9.627, 19.578], [2.729, 9.458, 21.787], [2.599, 5.796, 19.722], [10.145, 7.706, 18.094], [4.857, 1.986, 14.706], [1.471, 9.455, 23.367], [7.329, 1.088, 15.614], [7.981, 9.458, 21.788], [10.392, 0.723, 18.408], [0.317, 4.206, 23.801], [9.391, 0.707, 22.27], [6.721, 9.459, 23.369], [3.867, 0.704, 20.142], [9.206, 0.799, 20.18], [1.467, 5.954, 23.371], [6.561, 9.083, 17.857], [2.634, 2.367, 19.561], [9.983, 0.363, 16.346], [6.001, 3.717, 16.64], [9.597, 5.662, 14.41], [9.198, 8.12, 16.342], [6.88, 8.669, 15.146], [5.581, 10.108, 13.836], [8.961, 9.624, 18.34], [7.599, 6.255, 15.82], [7.492, 3.65, 14.464], [9.585, 2.357, 15.082], [8.46, 4.676, 12.524], [9.102, 2.51, 18.156], [1.718, 1.756, 14.056], [1.082, 9.312, 15.582], [2.858, 3.044, 15.786], [1.941, 5.232, 14.469], [0.475, 5.698, 15.45], [6.361, 2.597, 15.309]]}, "structure_after_r2SCAN": {"cell_angstrom": [10.5, 10.5, 29.0], "elements": "O Si O O Si O O O O O O O Si Si O O Si Si O O Si O O O O O O Si Si O Si Si O Si Si Si O Si O O O Si Si O O O O O Si Si O O Si Si O O O O O O Si O O O O Si O O O O Si O O O O Hf O O Hf O O O O O O O Hf O O O O O O Hf O O O O Hf O O O Hf Hf O O Hf Hf O O O O O O O O Hf O Hf O Hf Hf O Hf O Hf O Hf O Hf Hf O Hf O O Hf O Hf Hf O O Hf O Hf O O O O O Sr O Sr O Sr Sr O O Sr Sr O Ge Ge", "tags": "111010100010011100000100100111111011000101011111000100100001010010110010122222112211112221212122112212111122211111121222122221212111212122211211111111111111111111", "positions_angstrom": [[2.15, 6.576, 9.122], [1.754, 8.706, 12.029], [8.932, 2.394, 12.026], [10.174, 3.996, 5.195], [5.197, 2.001, 11.399], [6.128, 1.006, 5.673], [5.311, 1.605, 9.85], [4.032, 7.667, 8.296], [0.287, 7.834, 7.511], [8.171, 8.088, 7.861], [3.784, 1.533, 12.033], [9.475, 1.37, 5.586], [5.433, 10.312, 6.567], [3.07, 5.197, 9.213], [9.732, 8.626, 9.857], [8.626, 10.222, 11.755], [9.619, 8.668, 8.261], [2.504, 10.096, 6.829], [2.319, 4.42, 5.574], [2.261, 8.677, 6.027], [0.765, 8.012, 5.967], [6.85, 7.047, 9.864], [1.303, 0.606, 6.456], [10.314, 9.224, 5.356], [8.236, 7.616, 11.877], [5.412, 8.695, 6.25], [7.575, 3.194, 5.497], [2.14, 5.718, 12.927], [2.218, 1.359, 12.56], [4.418, 5.539, 10.08], [6.635, 7.48, 11.42], [8.076, 1.224, 11.431], [10.256, 4.063, 9.824], [4.936, 7.294, 6.992], [4.885, 5.089, 11.562], [1.018, 3.72, 10.862], [6.409, 2.52, 7.799], [6.594, 1.3, 8.861], [6.242, 6.45, 7.439], [2.348, 4.034, 10.045], [8.523, 5.543, 8.419], [9.265, 8.791, 11.415], [10.264, 0.127, 6.24], [7.908, 1.245, 9.771], [0.988, 4.915, 12.027], [2.163, 10.16, 12.641], [6.146, 6.007, 12.074], [5.699, 8.667, 11.769], [9.132, 2.937, 5.904], [0.816, 5.0, 5.827], [6.099, 10.469, 8.05], [2.419, 8.628, 10.573], [6.217, 2.586, 6.174], [9.75, 4.507, 8.293], [2.222, 7.356, 12.823], [9.269, 3.171, 7.508], [0.504, 5.069, 7.425], [4.152, 6.164, 6.116], [0.719, 6.55, 5.263], [1.278, 2.217, 11.469], [3.755, 4.588, 6.346], [3.618, 5.16, 12.558], [2.544, 9.824, 8.421], [3.454, 4.271, 7.91], [0.155, 8.617, 12.19], [7.463, 6.754, 8.432], [5.472, 3.59, 11.593], [6.515, 1.255, 12.056], [3.888, 0.28, 6.426], [4.923, 3.544, 5.848], [2.714, 8.202, 9.06], [9.679, 10.195, 7.703], [1.351, 4.062, 19.727], [2.603, 2.482, 21.676], [-0.123, 2.473, 21.871], [4.007, 7.723, 22.167], [2.635, 0.725, 23.628], [7.886, 0.725, 23.628], [10.341, 4.188, 18.383], [3.544, 9.157, 17.797], [10.371, 5.97, 21.876], [7.881, 4.224, 23.642], [1.052, 2.339, 17.861], [6.555, 4.086, 19.468], [6.29, 7.778, 19.926], [6.226, 6.172, 17.928], [9.254, 4.22, 22.167], [2.631, 4.222, 23.637], [0.196, 0.718, 23.686], [8.887, 5.739, 17.912], [2.594, 5.968, 21.679], [3.715, 5.97, 17.996], [7.844, 5.968, 21.681], [7.636, 5.974, 19.516], [7.853, 2.484, 21.681], [-0.123, 9.468, 21.868], [3.722, 2.836, 17.888], [3.513, 7.719, 19.995], [1.344, 2.473, 23.259], [7.883, 7.721, 23.632], [0.848, 7.254, 16.239], [5.442, 7.728, 23.696], [4.966, 7.765, 18.385], [7.771, 9.615, 16.322], [0.353, 4.359, 16.358], [9.04, 4.272, 20.044], [4.007, 4.224, 22.166], [6.595, 2.476, 23.264], [5.123, 9.473, 21.875], [1.288, 0.725, 19.724], [6.553, 0.86, 19.442], [0.876, 9.216, 18.326], [8.945, 7.622, 19.883], [3.853, 4.257, 20.034], [0.768, 6.248, 18.74], [0.192, 7.721, 23.691], [5.012, 4.353, 18.221], [5.447, 0.724, 23.689], [9.259, 7.719, 22.164], [5.44, 4.224, 23.695], [7.385, 9.569, 19.607], [4.012, 0.726, 22.163], [2.631, 7.721, 23.634], [6.591, 5.973, 23.267], [5.128, 2.477, 21.874], [7.728, 2.403, 19.616], [5.12, 5.976, 21.88], [2.581, 9.643, 19.525], [2.601, 9.472, 21.678], [2.47, 5.814, 19.61], [9.984, 7.703, 18.014], [4.9, 2.001, 14.573], [1.343, 9.468, 23.259], [7.34, 1.085, 15.586], [7.853, 9.471, 21.679], [10.282, 0.708, 18.334], [0.189, 4.22, 23.693], [9.264, 0.72, 22.161], [6.593, 9.473, 23.261], [3.753, 0.705, 20.014], [9.071, 0.802, 20.074], [1.339, 5.968, 23.263], [6.373, 9.14, 17.754], [2.522, 2.382, 19.445], [10.102, 0.233, 16.302], [5.868, 3.767, 16.497], [9.565, 5.77, 14.309], [8.849, 7.933, 16.378], [6.676, 8.662, 15.028], [5.514, 10.138, 13.686], [8.811, 9.646, 18.226], [7.45, 6.099, 15.745], [7.557, 3.633, 14.469], [9.653, 2.292, 15.203], [8.458, 4.679, 12.523], [8.998, 2.507, 18.017], [1.816, 1.811, 14.028], [1.662, 9.439, 15.992], [2.941, 3.177, 15.654], [1.92, 5.337, 14.468], [0.404, 5.823, 15.383], [6.381, 2.584, 15.256]]}, "run_times": ["melt and quench of 2 cells with the learned potential PET-MAD, 64 runs (162 atoms): 2,434 to 6,188 s each on 4 vCPUs (AMD EPYC, Intel Xeon).", "r²SCAN relaxation, 128 runs (162 atoms): 106 to 1,242 s each on 16 vCPUs (AMD EPYC, Intel Xeon).", "HSE06 single point, 4 runs (162 atoms): 413 to 866 s each on 16 vCPUs (AMD EPYC, Intel Xeon)."]}